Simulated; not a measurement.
{"formula": "CsRbGeI4", "space_group": "I4mm", "property": "band gap", "method": {"name": "HSE06, without phonons or spin–orbit coupling, but for the values that name the coupling", "program": "dft", "known_error": "In our tests on 31 oxides and halides of Zn, Cd, Ga, In, Ge, Sn or Sb, HSE06's gap was nearly always narrower than the measured one, by 0.55 eV on average."}, "notes": ["The change that spin–orbit coupling makes to the gap is from HSE06 made self-consistent with it.", "If this is a halide perovskite, its gap with the coupling is far too narrow: in our tests by 0.5 eV with germanium, and in static cubic cells by 1.1 to 2.1 with tin and 1.5 with lead.", "Coordinates of k are in the reciprocal axes of the conventional cell."], "structure": {"cell": {"a": 5.806, "c": 18.636}, "sites": [["Cs", "2a", 0, 0, 0], ["Rb", "2a", 0, 0, 0.2791], ["Ge", "2a", 0, 0, 0.6415], ["I", "2a", 0, 0, 0.4759], ["I", "2a", 0, 0, 0.8003], ["I", "4b", 0, 0.5, 0.1426]], "relaxed_in": "r²SCAN+rVV10", "starting_structure": "a calculated one from the Alexandria database"}, "values": {"band_gap_eV": 1.31, "gap_type": "direct", "valence_top_at": "zone-boundary point k = (0.5, 0.5, 0)", "conduction_bottom_at": "zone-boundary point k = (0.5, 0.5, 0)", "least_direct_gap_eV": 1.31, "band_gap_with_spin_orbit_eV": 1.17, "least_direct_gap_with_spin_orbit_eV": 1.17}, "ground_state": {"method": "r²SCAN+rVV10", "program": "dft", "energy_above_hull_meV_per_atom": 26, "band_gap_eV": 1.01, "band_gap_with_spin_orbit_eV": 0.88, "magnetic_order": "none"}, "run_times": {"this_property": ["HSE06 single point with band energies (7 atoms, 75 k-points, bands at 3 k-points): 37 s on 16 vCPUs (Intel Xeon).", "HSE06 single point (7 atoms, 16 k-points): 6 s on 16 vCPUs (AMD EPYC).", "HSE06+SOC single point (7 atoms, 16 k-points): 52 s on 16 vCPUs (Intel Xeon).", "Together these used 25 vCPU-minutes."]}}